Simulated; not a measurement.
{"formula": "NaLaNiH6", "space_group": "P3m1", "property": "relaxed structure and formation energy", "method": {"name": "r²SCAN", "program": "dft", "known_error": "On compounds other than oxides and halides in our tests, it missed measured formation enthalpies by 0.06 eV per atom and volumes by 1.6% on average. Its competing phases and elements may have used any of our builds. Put on one zero, their energies agreed within 0.13 meV per atom in nine of ten, but about one magnetic run in fifty ended in another state."}, "notes": ["A learned potential took the relaxation's first steps, and DFT finished it. No distortion of lower symmetry was looked for, except any that an order of spins or orbitals brings, so the crystal may be unstable against one.", "The hull is built from a list of measured and predicted phases of these elements, in the same method. Most of those were relaxed by a learned potential and then loosely by DFT, which in a few left the potential's cell as it was.", "In our tests the cohesive energies of 22 transition metals missed by 0.4 eV per atom on average, and a compound carries its elements' errors in proportion.", "The formation energy leaves out zero-point energy, which matters with so much hydrogen.", "A label such as H1 counts that element's sites, in the structure's order.", "Our list of phases has no other structure of this formula, so none was compared.", "Its gap is called direct or indirect in the zone of the magnetic cell, which is 4 times as large as the crystal's primitive cell and folds its bands.", "r²SCAN can choose the wrong magnetic order, or give one to a crystal that really has none."], "caution": "Some of these results are doubtful; see the notes after them.", "structure": {"cell": {"a": 4.921, "c": 4.199}, "sites": [["Na", "1a", 0, 0, 0], ["La", "1b", "1/3", "2/3", 0.4925], ["Ni", "1c", "2/3", "1/3", 0.7835], ["H", "3d", 0.4987, 0.5013, 0.9887], ["H", "3d", 0.8234, 0.1766, 0.5515]], "relaxed_in": "r²SCAN", "before_relaxation": {"source": "a calculated one from the Alexandria database", "space_group": "P3m1", "cell": {"a": 4.88, "c": 4.257}, "sites": [["Na", "1a", 0, 0, 0], ["La", "1b", "1/3", "2/3", 0.4848], ["Ni", "1c", "2/3", "1/3", 0.7883], ["H", "3d", 0.4989, 0.5011, 0.9847], ["H", "3d", 0.8215, 0.1785, 0.5616]]}}, "values": {"formation_energy_eV_per_atom": -0.4, "energy_above_hull_meV_per_atom": 55, "cohesive_energy_eV_per_atom": 3.03, "band_gap_eV": 0.67, "gap_is_direct": false, "least_direct_gap_eV": 0.8, "density_g_per_cm3": 4.27, "volume_Å3_per_atom": 9.78, "magnetic_order": "antiferromagnetic", "kind_of_order_is_decided_in_this_method": true, "net_moment_μB_per_formula_unit": 0.0, "dimensions_of_bonding": 3, "is_polar": true, "nearest_neighbours_Å": {"Ni–H": 1.65, "Na–H": 2.41, "La–H": 2.47}, "neighbours": {"Na": "12 H (3 at 2.41, 6 at 2.46 and 3 at 2.76 Å) [NaH₁₂ anticuboctahedron]", "La": "12 H (6 at 2.47, 3 at 2.52 and 3 at 2.54 Å) and 3 Ni at 3.09 Å [LaH₁₂ anticuboctahedron]", "Ni": "6 H (3 at 1.65 and 3 at 1.67 Å), 3 Na at 2.98 Å and 3 La at 3.09 Å [NiH₆ octahedron, angles 88 to 96°]", "H1": "1 Ni at 1.67 Å, 2 Na at 2.46 Å and 2 La at 2.52 and 2.54 Å", "H2": "1 Ni at 1.65 Å, 2 Na at 2.41 and 2.76 Å and 2 La at 2.47 Å"}, "shortest_distances_of_other_pairs_Å": {"Na–La": 3.51}, "lowest_mixture_of_other_formulas": [{"formula": "LaNi2H6", "space_group": "P6/mmm", "share_of_atoms": 0.4, "formation_energy_eV_per_atom": -0.463, "structure_is_from": "Alexandria"}, {"formula": "LaH3", "space_group": "P6_3cm", "share_of_atoms": 0.267, "formation_energy_eV_per_atom": -0.683, "structure_is_by_analogy": true}, {"formula": "Na2NiH6", "space_group": "Fm-3m", "share_of_atoms": 0.2, "formation_energy_eV_per_atom": -0.247, "structure_is_by_analogy": true}, {"formula": "NaH", "space_group": "Fm-3m", "share_of_atoms": 0.133, "formation_energy_eV_per_atom": -0.288, "structure_is_from": "the Materials Project"}], "energy_above_that_mixture_meV_per_atom": 55}, "notes_on_the_results": {"notes": ["Through its 12 H, Na shares faces with 2 Na, 6 La and 3 Ni, and corners with 6 Na and 3 Ni. Through its 12 H, La shares faces with 6 Na, 2 La and 3 Ni, and corners with 6 La and 3 Ni. Through its 6 H, Ni shares faces with 3 Na and 3 La, and corners with 3 Na and 3 La.", "The formation energy is relative to bcc Na, double hcp La, ferromagnetic fcc Ni and H₂ molecules.", "A non-collinear magnetic order, of which none was calculated, is likely to be lower.", "In its magnetic order, a distortion strains the crystal by up to 0.4% and shifts atoms by up to 0.03 Å, which is averaged out in the structure that is given.", "Without a U, the gap in r²SCAN of a compound with moments on an open d shell can be several times too narrow."]}, "run_times": {"relaxation_and_ground_state": ["The learned potential PET-OMat, first guess at the structure, which DFT may not use (9 atoms): 7 s on 4 vCPUs (AMD EPYC).", "r²SCAN single point, 10 runs: from 7 s (9 atoms, 392 k-points, light settings) to 21 s (9 atoms, 480 k-points, spin-polarised, light settings) on 4 vCPUs (Intel Xeon), summing to 2.6 min.", "r²SCAN single point, 13 runs (spin-polarised): from 10 s (18 atoms, 240 k-points, light settings) to 47 s (36 atoms, 144 k-points) on 16 vCPUs (Intel Xeon), summing to 4.7 min.", "r²SCAN relaxation, 8 runs: from 7 s (9 atoms, 576 k-points, 2 steps) to 52 s (36 atoms, 72 k-points, spin-polarised, 7 steps) on 16 vCPUs (Intel Xeon), summing to 2.6 min.", "r²SCAN single point with band energies, 3 runs (36 atoms, 144 k-points, spin-polarised): from 64 s (bands at 60 k-points) to 2.5 min (bands at 246 k-points) on 16 vCPUs (Intel Xeon), summing to 5.0 min.", "Together these used 3.5 vCPU-hours."]}}